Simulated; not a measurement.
{"formula": "MgRu5Ga6", "space_group": "Immm", "property": "optical response and colour of a metal", "method": {"name": "r²SCAN", "program": "dft", "known_error": "In our tests on 21 metals, its reflectance near 633 nm missed the measured one by 4 percentage points in the median, but by 19 to 28 in copper, TiN and AuAl₂, and in an earlier test by 38 in VN."}, "notes": ["The spectrum is that of independent particles, without local fields or spin–orbit coupling. The free electrons' damping isn't calculated, but taken as 0.1 eV. The transitions between bands are smeared by 0.1 eV, and their lifetimes, which would smooth peaks and dips, are left out.", "A reflectance is a flat surface's at normal incidence, and the colour is that of its mirror reflection in daylight. They and ε are means over polarisations. The film is free-standing and has that mean ε, and the sunlight is AM1.5G. The sphere is far smaller than the wavelength, and a value for a range is a mean over photon energy.", "The lowest plasmon is taken as the first energy at which ε₁ rises through zero with an ε₂ under 2, or under 5 if that zero is sharp. The strongest peak of energy loss can lie far higher. Over 8 eV ε₁ often grazes zero, so the plasmon can be many eV wide, and another zero could have counted. Its energy hasn't been tested against measurement."], "values": {"unscreened_plasma_energy_of_free_electrons_eV": 3.77, "least_unscreened_plasma_energy_over_polarisations_eV": 2.96, "polarisation_of_plasmon_and_onset": "along a", "lowest_plasmon_eV": 19.56, "interband_onset_eV": null, "reflectance_percent": {"450 nm": 44, "550 nm": 49, "633 nm": 53, "650 nm": 54}, "permittivity_at_633_nm": {"ε1": 0.38, "ε2": 20}, "interband_ε2": {"0.5 eV": 20, "0.75 eV": 29, "1 eV": 26, "1.25 eV": 25, "1.5 eV": 29, "2 eV": 19, "3 eV": 12, "5 eV": 8.0}, "colour_CIELAB": {"L*": 76, "a*": 1, "b*": 5, "C*": 6}, "sunlight_absorbed_by_an_opaque_piece_percent": 47, "daylight_through_a_10_nm_film_percent": 27, "width_of_hyperbolic_range_eV": 0.0, "absorption_of_a_small_sphere_in_water_um2_per_um3": {"400 to 700 nm": 15, "700 to 1350 nm": 4.7}, "mean_interband_ε2_from_800_to_2500_nm": 26}, "structure": {"cell": {"a": 4.267, "b": 6.152, "c": 12.691}, "sites": [["Mg", "2a", 0, 0, 0], ["Ru", "2d", 0.5, 0, 0.5], ["Ru", "4i", 0, 0, 0.3302], ["Ru", "4j", 0.5, 0, 0.1492], ["Ga", "4h", 0, 0.2217, 0.5], ["Ga", "8l", 0, 0.2646, 0.1753]], "relaxed_in": "r²SCAN", "starting_structure": "a calculated one from the Alexandria database"}, "ground_state": {"method": "r²SCAN", "program": "dft", "energy_above_hull_meV_per_atom": 0, "magnetic_order": "none"}, "notes_on_the_results": {"notes": ["The free electrons' plasma energy is 3.77 eV (4.6 along a, 3.6 along b and 3.0 along c). The plasmon is given for light polarised along a, where the crystal conducts best. That polarisation's ε₁ first rises through zero at 1.08 eV, but with an ε₂ of 20 that is too damped to count as a plasmon. The lowest zero that is sharp, or has little loss, is the plasmon at 19.56 eV.", "Up to 8 eV, the mean ε₂ of the transitions between bands has local peaks of 29 at 0.8 eV, 29 at 1.5 eV and 14 at 6.7 eV. For light polarised along a, the ε₂ of the transitions between bands is already over 1 at 0.3 eV, the lowest energy that is looked at, so no onset is given. A clear window, in which it stays under 1 just above the plasmon, is looked for only where the plasmon lies under 5 eV.", "At 633 nm, by axis, ε is −0.75 + 17i along a, −0.16 + 26i along b and 2.0 + 17i along c. Depending on the polarisation, it reflects 52% along a, 58% along b and 49% along c, a contrast of 9 points.", "The absorption of a small sphere of it in water has no strong, clear peak between 0.5 and 5 eV, but rises to 35 μm² per μm³ by 5 eV. The sphere's plasmon needs ε₁ near −3.5 and a small ε₂.", "From 1.67 eV to 3.23 eV, ε₁ is negative for one polarisation and positive for another, and that is the widest of several such stretches. But to count as hyperbolic it has to be larger in size than ε₂ in both, and no such range is 0.05 eV wide. Within that stretch it comes nearest at 2.52 eV, where ε is 4.9 + 12i along a, −1.7 + 16i along b and 1.3 + 13i along c."]}, "run_times": {"this_property": ["r²SCAN single point with independent-particle optics (12 atoms, 360 k-points, 180-point k-mesh for the optics, 162 bands, k·p interpolation between the k-points): 2.4 min on 4 vCPUs (AMD EPYC)."]}}